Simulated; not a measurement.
{"formula": "Ce4ZrO10", "space_group": "R-3m", "property": "electric field gradients and quadrupole couplings", "method": {"name": "r²SCAN", "program": "dft", "known_error": "In our tests on 74 crystals, 83 quadrupole couplings of various elements lay typically 10% from the measured ones, and within 25% four times in five, though small ones can be far off."}, "notes": ["The gradients are for atoms at rest. Vzz is the tensor's principal value of largest size. A coupling is the size of eQVzz/h, for the isotope's tabulated quadrupole moment Q (Stone, IAEA, INDC(NDS)-0833, 2021). A site's number counts its element's sites in the structure's order.", "Spin–orbit coupling is left out, which can move the gradients at and beside Ce. In our tests it moved some heavy elements' by next to nothing, and Bi's in Bi₂Se₃ by over half.", "The remaining notes are on the crystal's structure and ground state.", "The gap in r²SCAN is typically 20 to 30% too narrow, by our tests."], "values": {"sites": {"Ce1": {"Vzz_1e21_V_per_m2": 3.05, "asymmetry": 0.0}, "Ce2": {"Vzz_1e21_V_per_m2": -0.73, "asymmetry": 0.0}, "Zr": {"Vzz_1e21_V_per_m2": -6.5, "asymmetry": 0.0, "isotope": "91Zr", "quadrupole_coupling_size_MHz": 27.6, "highest_NQR_line_MHz": 8.29}, "O1": {"Vzz_1e21_V_per_m2": -0.45, "asymmetry": 0.0, "Vzz_axis": "along c (towards a neighbouring Zr)", "isotope": "17O", "quadrupole_coupling_size_MHz": 0.279, "highest_NQR_line_MHz": 0.084}, "O2": {"Vzz_1e21_V_per_m2": 0.03, "asymmetry": 0.0, "Vzz_axis": "along c (towards a neighbouring Ce)", "isotope": "17O", "quadrupole_coupling_size_MHz": 0.018, "highest_NQR_line_MHz": 0.005}, "O3": {"Vzz_1e21_V_per_m2": 0.044, "asymmetry": 0.0, "Vzz_axis": "along c (towards a neighbouring Ce)", "isotope": "17O", "quadrupole_coupling_size_MHz": 0.027, "highest_NQR_line_MHz": 0.008}, "O4": {"Vzz_1e21_V_per_m2": -0.069, "asymmetry": 0.0, "Vzz_axis": "along c (towards a neighbouring Ce)", "isotope": "17O", "quadrupole_coupling_size_MHz": 0.043, "highest_NQR_line_MHz": 0.013}, "O5": {"Vzz_1e21_V_per_m2": 0.063, "asymmetry": 0.0, "Vzz_axis": "along c (towards a neighbouring Ce)", "isotope": "17O", "quadrupole_coupling_size_MHz": 0.039, "highest_NQR_line_MHz": 0.012}}}, "structure": {"cell": {"a": 3.806, "c": 46.314}, "sites": [["Ce", "6c", 0, 0, 0.201], ["Ce", "6c", 0, 0, 0.397], ["Zr", "3a", 0, 0, 0], ["O", "6c", 0, 0, 0.0461], ["O", "6c", 0, 0, 0.1496], ["O", "6c", 0, 0, 0.2525], ["O", "6c", 0, 0, 0.347], ["O", "6c", 0, 0, 0.4485]], "relaxed_in": "r²SCAN", "starting_structure": "a calculated one from the Materials Project"}, "ground_state": {"method": "r²SCAN", "program": "dft", "energy_above_hull_meV_per_atom": 29, "magnetic_order": "none"}, "notes_on_the_results": {"notes": ["By Löwdin's projections, O1's p orbital along the axis of Vzz holds 1.64 electrons, and the two across it 1.61 each on average; O4's p orbital along the axis of Vzz holds 1.63 electrons, and the two across it 1.66 each on average; O5's p orbital along the axis of Vzz holds 1.60 electrons, and the two across it 1.60 each on average. These counts move charge from anions to cations, so they compare only between sites with like neighbours, and to about 0.03 electron. In our tests an imbalance of under 0.2 electron followed the gradient poorly."]}, "run_times": {"this_property": ["r²SCAN single point with electric field gradients (15 atoms, 200 k-points): 42 s on 4 vCPUs (Intel Xeon).", "r²SCAN single point (15 atoms, 200 k-points): 35 s on 4 vCPUs (Intel Xeon).", "Together these used 5.1 vCPU-minutes."]}}